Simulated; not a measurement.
{"formula": "KBO2", "space_group": "R-3c", "property": "relaxed structure and ground state", "method": {"name": "r²SCAN", "program": "VASP 6.6.1", "in_general": "The crystal is relaxed with density functional theory in VASP, a plane-wave PAW code, using r²SCAN, a meta-GGA functional, with spin. DFT starts from a learned potential's guess (PET-MAD or PET-OMat) where that lies near the starting structure, and from the starting structure too where the guess goes far. A few collinear magnetic orders are tried wherever a moment survives, and the relaxation keeps the starting symmetry unless such an order lowers it. All this is at 0 K, for perfectly ordered crystals, without zero-point energy, spin–orbit coupling, a Hubbard U or long-range dispersion forces. VASP gives the energies, forces and stresses, and our own optimiser moves the atoms and the cell, with the stress corrected for the finite cutoff."}, "structure": {"cell": {"a": 12.746, "c": 7.236}, "sites": [["K", "18e", 0.439, 0, 0.25], ["B", "18e", 0.1133, 0, 0.25], ["O", "18e", 0.2162, 0, 0.25], ["O", "18e", 0.8916, 0, 0.25]], "relaxed_in": "r²SCAN", "starting_structure": "a measured one from the Crystallography Open Database", "before_relaxation": {"space_group": "R-3c", "cell": {"a": 12.76, "c": 7.34}, "sites": [["K", "18e", 0.4387, 0, 0.25], ["B", "18e", 0.1111, 0, 0.25], ["O", "18e", 0.2157, 0, 0.25], ["O", "18e", 0.8916, 0, 0.25]]}}, "values": {"volume_Å3_per_atom": 14.14, "density_g_per_cm3": 2.4, "formation_energy_eV_per_atom": -2.469, "cohesive_energy_eV_per_atom": 5.63, "band_gap_eV": 4.81, "least_direct_gap_eV": 4.81, "magnetic_order": "none"}, "measured": ["Measured at an unlisted temperature: a = 12.760 Å and c = 7.340 Å (Schneider and Carpenter, Acta Crystallographica B 26, 1189, 1970; COD 2106433). The relaxed volume is 1.6% smaller. In the measured cell, the relaxed fractional coordinates put every atom within 0.03 Å of its measured place."], "notes_on_the_results": {"notes": ["Relaxed KBO₂: space group R-3c, 24 atoms in the primitive cell, 14.14 Å³ per atom, 2.40 g/cm³", "Neighbours: K has 7 O at 2.76 to 2.84 Å. B has 3 O (1 at 1.31 and 2 at 1.41 Å). O1 has 1 B at 1.31 Å and 5 K (2 at 2.79, 2 at 2.80 and 1 at 2.84 Å). O2 has 2 B at 1.41 Å (124° apart) and 2 K at 2.76 Å. The shortest K–B distance is 3.10 Å and K–K 3.36 Å.", "Formation energy: −2.469 eV per atom, from bcc K (space group Im-3m), α-rhombohedral B (space group R-3m) and O₂ molecules.", "Cohesive energy: 5.63 eV per atom, from free atoms. The elements' own are K 0.85, B 6.16, O 2.81.", "Magnetism: no moments survive from a start with parallel spins.", "Band gap (r²SCAN): 4.81 eV, direct, at Γ."]}, "run_times": {"this_calculation": ["VASP, r²SCAN single point, 2 runs (24 atoms): 5.3 min (4×4×4 k-mesh) and 5.8 min (3×3×3 k-mesh, spin-polarised, light settings) on 4 vCPUs.", "The learned potential PET-OMat, finite-difference Hessian to precondition DFT's relaxation (24 atoms): 9 s on 4 vCPUs (Intel Xeon).", "VASP, r²SCAN relaxation (24 atoms, 3×3×3 k-mesh, 3 steps): 3.7 min on 16 vCPUs (AMD EPYC).", "VASP, r²SCAN single point with band energies (24 atoms, 28 k-points, bands at 47 k-points): 3.3 min on 16 vCPUs (AMD EPYC).", "Together these used 2.6 vCPU-hours."]}}